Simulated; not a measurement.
{"formula": "BaF4", "space_group": "P2_1/m", "property": "lattice thermal conductivity", "of": {"temperature_K": 600}, "method": {"name": "the phonons' Boltzmann equation by relaxation times, with three-phonon and isotope scattering, and wave-like tunnelling between branches, on forces from r²SCAN", "program": "The DFT code and phono3py 4.13, with our own scripts for the force constants", "known_error": "In our tests near 300 K, some in PBEsol, crystals that were too anharmonic for this method or had imaginary modes came out at 0.3 to 4 times the measured value."}, "notes": ["An element's sites are numbered in the order in which the structure lists them.", "Wavevectors q are in the reciprocal axes of the conventional cell.", "The remaining notes are on the crystal's structure and ground state.", "The gap of a halide in r²SCAN is typically 25 to 35% too narrow, by our tests."], "caution": "Some of these results are doubtful; see the notes after them.", "values": {"conductivity_W_per_m_K": null}, "structure": {"cell": {"a": 4.569, "b": 4.696, "c": 6.552, "beta": 92.22}, "sites": [["Ba", "2e", 0.2491, 0.25, 0.2516], ["F", "2e", 0.1072, 0.25, 0.6792], ["F", "2e", 0.3976, 0.25, 0.8244], ["F", "2e", 0.7352, 0.25, 0.4928], ["F", "2e", 0.7657, 0.25, 0.0082]], "relaxed_in": "r²SCAN", "starting_structure": "a calculated one from the Open Quantum Materials Database"}, "ground_state": {"method": "r²SCAN", "program": "dft", "energy_above_hull_meV_per_atom": 12, "magnetic_order": "none"}, "notes_on_the_results": {"notes": ["The conductivity isn't settled, since the fitted force constants give imaginary phonons, among them one of 22i cm⁻¹ at q = (1/2, 1/2, 0) (in the Brillouin zone of P2_1/m), with 61% of its kinetic energy on Ba and 39% on F (19% on F2 and 18% on F1), so the crystal may be unstable at 0 K in this method, though the error from the fit or the k-points can be as large in a soft mode.", "With the imaginary modes simply left out, phono3py gives 0.97 W/(m K) at 600 K, as a mean over directions, with principal values from 0.63 to 1.6. That is by relaxation times and tunnelling, and without four-phonon scattering. It may be far off, and counts as no value. In our test in DFT, five real crystals with modes of up to 110i cm⁻¹ came out at 0.3 to 1.9 times their measured conductivities.", "In its harmonic spectrum, by frozen waves, a mode at Γ or on the zone's boundary is too soft, beside the calculation's noise, to be sure of its frequency or that it's real.", "The remaining notes are on the crystal's structure and ground state.", "The crystal's structure is within 0.1 Å of space group R-3m.", "The crystal's relaxation began in space group P-1 with 10 atoms in the primitive cell, and ended within 0.03 Å of the higher symmetry of space group P2_1/m."]}, "run_times": {"this_property": ["Drawing of randomly displaced supercells: 2 s on 4 vCPUs (Intel Xeon).", "r²SCAN single point, 24 runs (50 atoms): from 4 s (2×2×2 k-mesh) to 11 s (12 k-points) on 16 vCPUs (AMD EPYC), summing to 2.9 min.", "r²SCAN single point, 122 runs: from 8 s (30 atoms, 2×2×2 k-mesh) to 21 s (50 atoms, 6 k-points) on 4 vCPUs (AMD EPYC), summing to 26 min.", "r²SCAN DFPT permittivity and Born charges with their ground state (10 atoms, 96 k-points, further k-points of its own for the field's response): 21 s on 16 vCPUs (AMD EPYC).", "phono3py, harmonic phonons, after a fit of force constants to given forces (10 atoms, 847 q-points): 60 s on 16 vCPUs (AMD EPYC).", "phono3py, phonon Boltzmann transport by relaxation times with three-phonon scattering, after a fit of force constants to given forces (10 atoms, 847 q-points): 3.5 min on 16 vCPUs (AMD EPYC).", "Together these used 3.8 vCPU-hours."]}}